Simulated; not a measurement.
{"material": "amorphous Al₅₄Mg₂₄Si₁₇B₅ oxide", "nominal_atomic_percent": {"Al": 21.91, "B": 2.03, "Mg": 9.74, "O": 59.43, "Si": 6.9}, "how_its_cells_were_made": "The learned potential PET-MAD-S 1.6 cooled 6 melts of about 101 atoms (starting temperature 3400 to 3900 K) at 92 to 110 K/ps, with its pressure corrected to DFT's, to 45% of their starting temperature, and then to 300 K in a few ps. VASP, in r²SCAN+rVV10 without spin, then relaxed each glass's atoms and volume at 0 K. Springs kept the hot anions from pairing. So fast a quench leaves more disorder than a real glass has, and the composition may really crystallise or unmix.", "cell": "Number 4 of 6. One cell's values scatter about the glass's.", "atoms_in_the_cell": {"Al": 22, "B": 2, "Mg": 10, "O": 60, "Si": 7}, "structure": {"method": "A learned potential's quench, last relaxed in r²SCAN+rVV10 by our DFT code.", "cubic_cell_side_angstrom": 10.502, "positions_angstrom": {"Al": [[1.83, 6.0, 9.03], [9.72, 8.4, 4.12], [3.48, 3.46, 0.04], [6.11, 9.36, 9.34], [5.65, 5.21, 4.61], [2.96, 5.12, 6.34], [4.86, 6.83, 8.16], [5.01, 8.03, 5.48], [4.23, 9.67, 1.98], [5.33, 2.89, 2.59], [0.07, 6.95, 1.78], [0.91, 2.67, 5.39], [2.51, 1.68, 2.6], [3.87, 0.57, 9.76], [4.77, 0.35, 4.23], [0.16, 0.2, 6.19], [3.41, 8.19, 0.05], [9.77, 0.68, 3.18], [0.73, 5.52, 4.39], [7.86, 0.66, 7.42], [3.69, 2.69, 5.31], [7.0, 9.29, 3.61]], "B": [[7.82, 1.51, 4.63], [9.98, 6.79, 8.05]], "Mg": [[7.32, 5.66, 7.18], [1.54, 2.86, 8.31], [4.7, 6.2, 2.28], [1.57, 8.05, 6.14], [8.57, 3.84, 5.5], [0.84, 9.15, 8.88], [9.62, 4.98, 0.15], [6.56, 1.96, 10.37], [0.29, 1.84, 0.52], [8.01, 8.55, 6.78]], "O": [[5.07, 2.11, 4.17], [2.35, 3.45, 6.49], [6.81, 9.82, 7.82], [10.44, 4.1, 4.99], [8.03, 0.39, 3.86], [7.17, 5.12, 5.37], [3.24, 9.94, 0.46], [5.87, 7.31, 6.82], [2.33, 4.37, 9.41], [9.26, 10.18, 7.12], [8.06, 2.73, 3.94], [5.73, 9.53, 4.95], [8.67, 6.92, 7.7], [1.59, 3.07, 1.5], [7.85, 4.17, 9.88], [8.94, 4.33, 1.91], [5.49, 4.55, 3.0], [1.23, 8.26, 1.58], [6.5, 6.06, 0.69], [6.84, 2.53, 1.71], [0.49, 1.85, 6.94], [8.14, 8.45, 4.8], [4.9, 6.79, 4.27], [0.26, 10.22, 10.45], [8.59, 4.01, 7.42], [1.98, 5.13, 3.27], [5.73, 10.26, 2.67], [1.64, 10.04, 7.18], [7.85, 1.82, 8.8], [9.29, 1.74, 1.84], [7.17, 7.98, 2.41], [4.15, 7.94, 1.62], [0.37, 7.74, 7.64], [2.31, 2.46, 4.19], [3.42, 4.96, 1.14], [0.81, 5.57, 1.0], [1.73, 6.17, 5.66], [3.32, 0.1, 3.19], [10.31, 6.82, 3.55], [9.08, 6.91, 0.84], [3.28, 6.14, 7.76], [10.44, 1.26, 4.66], [0.38, 9.18, 5.11], [1.05, 0.62, 2.15], [9.78, 9.48, 2.55], [3.76, 0.87, 5.85], [7.58, 1.62, 5.94], [5.33, 3.64, 10.24], [2.9, 1.98, 9.63], [3.48, 8.72, 6.1], [2.07, 7.61, 9.66], [10.13, 3.05, 9.56], [7.29, 8.5, 10.28], [0.01, 5.79, 8.86], [5.98, 5.55, 8.65], [4.79, 8.06, 9.39], [3.96, 2.3, 1.62], [5.58, 0.37, 10.14], [4.39, 4.38, 5.58], [3.96, 10.27, 8.24]], "Si": [[6.36, 4.88, 10.06], [8.3, 2.97, 2.3], [1.94, 4.66, 1.76], [8.72, 3.21, 8.77], [7.52, 7.44, 0.95], [3.24, 10.17, 6.84], [0.57, 9.7, 1.45]]}}, "density": {"method": "The volume that VASP's r²SCAN+rVV10 gave after the learned potential's quench.", "known_error": "It was 4% from the measured density (root mean square) in 45 oxide glasses and dense films.", "g_per_cm3": 2.89}, "thermal_conductivity": {"method": "Calculated by the harmonic theory of Allen and Feldman, in r²SCAN+rVV10 without spin, by our plane-wave PAW DFT code. That relaxed the cell's atoms again at its volume, to 0.003 eV/Å, and found its force constants by perturbation theory, at 500 eV and Γ. They were interpolated to 4×4×4 wavevectors, with the long-ranged forces of the Born charges. A mode's diffusivity sums its couplings to the others by the heat flux, and we gave that sum's delta function a Gaussian's standard deviation of 1.5 meV, which is four spacings of the lower half of the modes. The modes have Bose–Einstein statistics, and the structure is frozen at every temperature. Anharmonicity, the long free paths of sound waves, any electrons' heat and a film's interfaces are left out.", "known_error": "It usually reads low, and it failed its check on films. For about 55 bulk oxide glasses at room temperature, it gave a median 0.8 of the measured value, and 0.65 to 1.1 for eight in ten. About a quarter of those were measured as diffusivities, which we multiplied by our own heat capacities. For 19 oxide and nitride films the median was 0.8 too, but that range was 0.5 to 1.6, and it predicted the changes between one laboratory's films no better than assuming none. In–Zn and In–Ga–Zn oxides read 0.45 to 0.75, and no oxide of Hf or Zr could be checked. Other temperatures are nearly unchecked, and the cold values can be much lower still, as Si₃N₄'s was at 100 K.", "at_300_k_w_per_m_k": 1.26, "along_x_y_and_z_at_300_k_w_per_m_k": [1.12, 1.4, 1.27], "by_temperature_w_per_m_k": {"100 K": 0.536, "150 K": 0.814, "200 K": 1.02, "250 K": 1.16, "300 K": 1.26, "400 K": 1.4, "500 K": 1.47, "600 K": 1.52}}, "dielectric_response": {"method": "Perturbation theory in r²SCAN+rVV10 by our DFT code, on a shifted 2×2×2 mesh, with the ions' part from the harmonic modes at Γ. One soft mode can dominate that part in a cell.", "known_error": "These weren't themselves checked against measurements. In 356 oxide cells both constants were a median 2% above those of a method in VASP, whose static constant erred by about 25% against measured oxides. That one was 1.6 to 1.8 times too high for five of nine films with much La or Zr, and only 0.4 to 0.6 of the four highest measured constants, those of Nb₂O₅, SrTa₂O₆, LaLuO₃ and a bismuth borate.", "electronic_dielectric_constant": 2.64, "static_dielectric_constant": 7.07, "mean_born_charges_e": {"Al": 2.68, "B": 2.09, "Mg": 2.04, "O": -1.75, "Si": 3.1}}, "run_times": ["r²SCAN+rVV10 relaxation, perturbation theory with a field and Allen–Feldman sums in our DFT code (101 atoms): 362 s on 16 vCPUs (AMD EPYC)."]}